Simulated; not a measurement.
{"formula": "Ca3NiPd2Pt6", "space_group": "R-3m", "property": "orbital make-up of the electronic states", "method": {"name": "r²SCAN, with Löwdin's projections of the states", "program": "our DFT code", "known_error": "In our tests on 61 crystals, our DFT code and VASP agreed within 0.05 eV on a centre and 1 point on a share nine times in ten, but another choice of orbitals often changes a share by 10 to 60% of itself, and typically moves a centre by 0.1 eV, or by 0.3 for an early metal's d and 0.7 for a metal's p."}, "notes": ["Our DFT code projects the states on free atoms' orbitals, made orthogonal by Löwdin's method, and our own script averages over energy, so counts and shares are approximate.", "A shell's centre is the mean energy of the middle 80% of its filled states, over all its element's atoms, and its marks are the means around their 10% and 90% points. Its count includes its share of the bonds, so a formally empty shell has one too.", "Energies are from the Fermi level, and states are counted down to −12 eV. A shell may have gaps between its marks, so its centre is a mean and needn't be a level. Weight in a distant band can pull a mark far out, and the centre too.", "Densities of states are of both spins, and are converged to about 5%, except beside narrow peaks and in dips. Those at the Fermi level are averaged over about 0.1 eV, so beside a steep edge they take in its tail.", "The rest of the states lies in shells that aren't named, such as most elements' outer s, or in no orbital, as between the atoms. Most metals' empty p shells aren't projected on, so their neighbours' counts and shares take in part of that weight.", "The empty d shell of Ca is projected on for the shares, and not for the counts.", "The d shell of Ca is wide enough to take in part of the neighbours' states, so its weight at the Fermi level can be too high.", "These states are calculated without spin–orbit coupling, which would split Pt 5d.", "The remaining notes are on the crystal's structure and ground state.", "r²SCAN can give a metal moments that are too large, or that the real one lacks, and can choose the wrong order."], "values": {"filled_shells": {"Ni 3d": {"electrons_per_atom": 8.8, "centre_eV": -1.91, "lower_mark_eV": -4.0, "upper_mark_eV": -0.8}, "Pd 4d": {"electrons_per_atom": 9.5, "centre_eV": -2.55, "lower_mark_eV": -4.7, "upper_mark_eV": -0.9}, "Pt 5d": {"electrons_per_atom": 9.1, "centre_eV": -3.28, "lower_mark_eV": -5.3, "upper_mark_eV": -1.1}}, "states_at_the_fermi_level_per_eV_per_atom": 0.52, "mean_states_per_eV_per_atom_in_ranges_from_the_fermi_level": {"−1.5 to 0 eV": 1.06, "−0.3 to 0 eV": 0.46, "0 to 0.3 eV": 0.54, "0 to 1.5 eV": 0.42}, "shares_at_the_fermi_level_percent": {"Pt 5d": 49, "Ni 3d": 15, "Pd 4d": 13, "Ca 3d": 5, "the rest": 18}, "states_at_the_fermi_level_per_eV_per_atom_of_its_element": {"Ca 3d": 0.1, "Ni 3d": 0.96, "Pd 4d": 0.4, "Pt 5d": 0.52}}, "structure": {"cell": {"a": 5.36, "c": 25.833}, "sites": [["Ca", "3a", 0, 0, 0], ["Ca", "6c", 0, 0, 0.1413], ["Ni", "3b", 0, 0, 0.5], ["Pd", "6c", 0, 0, 0.3323], ["Pt", "18h", 0.1663, 0.8337, 0.2456]], "relaxed_in": "r²SCAN", "starting_structure": "a calculated one from the Open Quantum Materials Database"}, "ground_state": {"method": "r²SCAN", "program": "our DFT code", "energy_above_hull_meV_per_atom": 20, "magnetic_order": "antiferromagnetic"}, "notes_on_the_results": {"notes": ["Within 1.5 eV of the Fermi level the density of states, per eV and atom and averaged over about 0.1 eV, is highest (1.90) at −1.40 eV. Within 1.5 eV of the Fermi level it is lowest (0.27) at +1.05 eV."]}, "run_times": {"this_property": ["Our DFT code, r²SCAN single point with density of states, 2 runs (24 atoms, 196 k-points, 1,352-point k-mesh for the density of states, spin-polarised): 3.6 to 8.2 min each on 16 vCPUs.", "Of these, the runs added for the analysis of the shells (methods run: r²SCAN) used 2.2 vCPU-hours.", "Of these, the runs added for the analysis of the Fermi level (methods run: r²SCAN) used 58 vCPU-minutes.", "A calculation may also rest on runs that weren't added for it."]}}